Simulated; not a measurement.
{"formula": "AgCu2PSe4", "space_group": "I-42m", "property": "point defect", "of": {"defect": "Ag vacancy"}, "method": {"name": "HSE06 supercell at one k-point, with the atoms held where r²SCAN left them after a search in PBEsol, and corrected for its size", "program": "VASP 6.6.1, with our DFT code for the band gap and the permittivities, and pydefect 0.10.1 for the correction", "known_error": "This sort of defect wasn't checked systematically, but donors' levels deeper than 0.1 eV were 0.3 eV from measured ones on average, and anion vacancies' 0.5 eV."}, "notes": ["A shallow level's depth isn't the hybrid's own, since the model takes its mass and permittivity from the study in r²SCAN.", "The remaining notes are on the crystal's structure and ground state.", "r²SCAN puts Cu's and Ag's filled d levels too high, so such a compound's gap is typically 0.6 to 1.1 eV too narrow, and can close."], "caution": "Some of these results are doubtful; see the notes after them.", "structure": {"cell": {"a": 5.788, "c": 10.389}, "sites": [["Ag", "2a", 0, 0, 0], ["Cu", "4d", 0, 0.5, 0.25], ["P", "2b", 0, 0, 0.5], ["Se", "8i", 0.2214, 0.2214, 0.3693]], "relaxed_in": "r²SCAN", "starting_structure": "a calculated one from the Alexandria database"}, "values": {"host_band_gap_eV": 1.25, "stable_charges": [0, -1], "transition_levels": [{"charges": "0/-1", "above_valence_band_eV": 0.04, "below_conduction_band_eV": 1.21, "kind": "shallow acceptor"}]}, "ground_state": {"method": "r²SCAN", "program": "our DFT code", "energy_above_hull_meV_per_atom": 0, "magnetic_order": "none"}, "notes_on_the_results": {"notes": ["Charges from +1 to −1 were calculated, in a supercell of 48 atoms whose images lie 10.5 Å apart. There, at one mean-value k-point, away from Γ, VASP relaxed six defect structures with PBEsol, and then, with r²SCAN, the best at each charge that the defect held. A relaxation stops, often at its first step in the second functional, once it is predicted to gain under 4 meV more in the first or 8 meV in the second, and that gain is counted. One that runs out of steps may have up to 50 meV left. The size correction (after Kumagai and Oba) uses a static permittivity of 12.1 to 12.3 by axis, from our DFT code's perturbation theory with r²SCAN. That functional gives this crystal a direct gap of only 0.53 eV, so the permittivity is a rough one, from a coarse k-mesh that avoids the points of high symmetry.", "VASP then ran HSE06 on two of the defect's structures and on the perfect cell, with the atoms held. Those are the states that were stable in r²SCAN or might become so, and the hybrid hasn't tested any other charge. The valence-band top is the perfect cell's highest level, moved by r²SCAN's step from its k-point to the true top, and the gap of 1.3 eV is HSE06's by our DFT code.", "As the Fermi level rises through the gap, the defect's charge goes from 0 to −1. (0/−1) is shallow: no deeper state of its hole was found, and a hydrogen-like model with a calculated band mass of 0.44 free-electron masses binds it by roughly 0.041 eV. No positive state was found to be stable in the gap.", "Counting from the valence-band top, the study from r²SCAN's energies, in the same gap, has (0/−1) shallow, about 0.041 eV from the valence-band top by a hydrogen-like model.", "At a charge of −1, its 4 nearest Se (at first 2.65 Å away) move about 0.2 Å inwards.", "In HSE06 some of the charge is in a band at a charge of 0, so that state is left out.", "These further numbers aren't settled. A state at a charge of 0 isn't counted, since some of the charge is in a band. If it is counted, then by HSE06's own states, at 0 and −1, (0/−1) lies 0.02 eV above the valence-band top. The energy of so spread a hole depends on the cell. At its one k-point, the perfect crystal's highest filled level lies 0.25 eV below the valence-band top, and the hole gains up to 0.13 eV by exchange with itself."]}, "run_times": {"this_property": ["Our DFT code, r²SCAN single point (8 atoms, 75 k-points): 7 s on 4 vCPUs (AMD EPYC).", "Our DFT code, HSE06 single point with band energies (8 atoms, 5×5×5 k-mesh, bands at 4 k-points): 80 s on 16 vCPUs (AMD EPYC).", "Our DFT code, r²SCAN single point with band energies (8 atoms, 5×5×5 k-mesh, bands at 4 k-points): 10 s on 4 vCPUs (AMD EPYC).", "Our DFT code, r²SCAN DFPT permittivity and Born charges with their ground state (8 atoms, 75 k-points): 11 min on 4 vCPUs (AMD EPYC).", "Our DFT code, r²SCAN DFPT Γ-point phonons with their ground state (8 atoms, 75 k-points): 11 min on 16 vCPUs (AMD EPYC).", "pydefect, finite-size charge corrections, 6 runs: 2 s each on 4 vCPUs, summing to 12 s.", "Its runs, timed or not, include those on the perfect crystal, and the semilocal search for the defect's structures."]}}